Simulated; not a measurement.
{"formula": "Mn3FeCo4", "space_group": "P4/mmm", "property": "electric field gradients and quadrupole couplings", "method": {"name": "r²SCAN", "program": "dft", "known_error": "In our tests on 74 crystals, none a known magnet or with a U, 83 quadrupole couplings lay typically 10% from the measured ones, but small ones can be far off, and in four salts with nearly degenerate d orbitals Fe's Mössbauer splittings were mostly 1.6 to 3 times too large."}, "notes": ["The gradients are for atoms at rest. Vzz is the tensor's principal value of largest size. A coupling is the size of eQVzz/h, for the isotope's tabulated quadrupole moment Q (Stone, IAEA, INDC(NDS)-0833, 2021). A site's number counts its element's sites in the structure's order.", "The gradients are those of the magnetic state, whose order, uneven filling of the orbitals or slight distortion can give a site a gradient or an asymmetry that the structure's symmetry forbids. Where it makes a site's atoms differ, the largest is given. An NQR line leaves out the hyperfine field of that order, which would split it.", "The remaining notes are on the crystal's structure and ground state.", "r²SCAN puts the magnetic metals Cr, Fe and Co too low in energy beside many of their compounds, so one that has been made can seem unstable, most of all where that element is among its competing phases.", "r²SCAN can give a metal moments that are too large, or that the real one lacks, and can choose the wrong order.", "r²SCAN's large moments on Mn made several metals' volumes over 5% too large in our tests."], "caution": "Some of these results are doubtful; see the notes after them.", "structure": {"cell": {"a": 2.84, "c": 11.39}, "sites": [["Mn", "1a", 0, 0, 0], ["Mn", "2g", 0, 0, 0.2495], ["Fe", "1b", 0, 0, 0.5], ["Co", "2h", 0.5, 0.5, 0.1241], ["Co", "2h", 0.5, 0.5, 0.3789]], "relaxed_in": "r²SCAN", "starting_structure": "a calculated one from the Alexandria database"}, "values": {"sites": {"Mn1": {"Vzz_1e21_V_per_m2": -0.2, "asymmetry": 0.0, "isotope": "55Mn", "quadrupole_coupling_size_MHz": 1.62, "highest_NQR_line_MHz": 0.485}, "Mn2": {"Vzz_1e21_V_per_m2": 0.04}, "Fe": {"Vzz_1e21_V_per_m2": -0.28, "asymmetry": 0.0}, "Co1": {"Vzz_1e21_V_per_m2": 0.3, "asymmetry": 0.0, "Vzz_axis": "along c", "isotope": "59Co", "quadrupole_coupling_size_MHz": 3.09, "highest_NQR_line_MHz": 0.662}, "Co2": {"Vzz_1e21_V_per_m2": -0.18, "asymmetry": 0.0, "Vzz_axis": "along c", "isotope": "59Co", "quadrupole_coupling_size_MHz": 1.82, "highest_NQR_line_MHz": 0.389}}}, "ground_state": {"method": "r²SCAN", "program": "dft", "energy_above_hull_meV_per_atom": 48, "magnetic_order": "ferromagnetic"}, "notes_on_the_results": {"notes": ["By Löwdin's projections, Co1's d orbitals hold 7.86 electrons, and dxy + dx²−y² − (dxz + dyz)/2 − dz² is +0.01, with z along the axis of Vzz; Co2's d orbitals hold 7.84 electrons, and dxy + dx²−y² − (dxz + dyz)/2 − dz² is −0.01, with z along the axis of Vzz. These counts move charge from anions to cations, so they compare only between sites with like neighbours, and to about 0.03 electron. A positive imbalance makes Vzz more positive, but uneven p orbitals, which aren't counted, often outweigh it.", "At Mn1, Mn2 and Fe, a coarser mesh of k-points may change the gradient by up to a quarter, or by 0.04 × 10²¹ V/m² where it is small.", "At Mn2 the asymmetry comes out as 0.00, and 55Mn's coupling and highest NQR line as 0.318 and 0.095 MHz. Only Vzz is given as a value, and it shows only that the gradient is near zero, since in a metal so small a one may be mostly the k-mesh's noise."]}, "run_times": {"this_property": ["r²SCAN single point with electric field gradients, 2 runs (8 atoms, spin-polarised): 70 s (1,936 k-points) and 79 s (4,000 k-points) on 16 vCPUs.", "r²SCAN single point (8 atoms, 864 k-points, spin-polarised): 93 s on 4 vCPUs (AMD EPYC).", "Together these used 46 vCPU-minutes."]}}